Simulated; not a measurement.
{"formula": "Ti2PdPtZn4", "space_group": "P-4m2", "property": "Bader charges", "method": {"name": "r²SCAN, with Bader's analysis of the density", "program": "our DFT code", "known_error": "In our tests on over 100 crystals, our DFT code's and VASP's mean charges of an element differed by 0.01 e in the median, and by about 0.3 e at most, in perchlorates, where our DFT code's match a calculation with all the electrons."}, "notes": ["Sites are numbered by element in the order of the structure's list, and are given only where an element's atoms differ by 0.05 e or more.", "A Bader charge is not an oxidation state: in a salt it's usually smaller, and in an alloy it also counts how the atoms share the space.", "Our own script averages the atoms' charges, and gives any maximum of the density on a bond between two like atoms of a non-metal or metalloid to those atoms.", "Electrons between the atoms, as in an electride, count as an atom's unless the density has a maximum there.", "The values leave out spin–orbit coupling."], "values": {"mean_charges_e": {"Ti": 1.41, "Pd": -1.22, "Pt": -1.65, "Zn": 0.01}, "charges_of_unlike_sites_e": {"Zn1": -0.16, "Zn2": -0.12, "Zn3": 0.16}, "mean_basin_volumes_Å3": {"Ti": 10.1, "Pd": 19.9, "Pt": 22.5, "Zn": 13.4}}, "structure": {"cell": {"a": 4.337, "c": 6.177}, "sites": [["Ti", "2g", 0, 0.5, 0.2526], ["Pd", "1a", 0, 0, 0], ["Pt", "1c", 0.5, 0.5, 0.5], ["Zn", "1b", 0.5, 0.5, 0], ["Zn", "1d", 0, 0, 0.5], ["Zn", "2g", 0, 0.5, 0.7541]], "relaxed_in": "r²SCAN", "starting_structure": "a calculated one from the Open Quantum Materials Database"}, "ground_state": {"method": "r²SCAN", "program": "our DFT code", "energy_above_hull_meV_per_atom": 44, "magnetic_order": "none"}, "run_times": {"this_property": ["Our DFT code, r²SCAN single point with Bader charges (8 atoms, 768 k-points): 35 s on 4 vCPUs (AMD EPYC)."]}}